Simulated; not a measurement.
{"formula": "La3Rh2PdIn3", "space_group": "P-62m", "property": "electric field gradients and quadrupole couplings", "method": {"name": "r²SCAN", "program": "our DFT code", "known_error": "In our tests on 74 crystals, 83 quadrupole couplings of various elements lay typically 10% from the measured ones, and within 25% four times in five, though small ones can be far off."}, "notes": ["The gradients are for atoms at rest. Vzz is the tensor's principal value of largest size. A coupling is the size of eQVzz/h, for the isotope's tabulated quadrupole moment Q (Stone, IAEA, INDC(NDS)-0833, 2021).", "Spin–orbit coupling is left out, which can move the gradients at and beside In. In our tests it moved some heavy elements' by next to nothing, and Bi's in Bi₂Se₃ by over half.", "The gradient at Pd is what is left of large parts that cancel. In our repeats of gradients over 0.3 × 10²¹ V/m² that passed our other checks, our DFT code's and VASP's sizes differed by over a quarter at 3 of 36 sites of Pd and 12 of 55 of Pt."], "caution": "Some of these results are doubtful; see the notes after them.", "values": {"sites": {"La": {"Vzz_1e21_V_per_m2": 6.43, "asymmetry": 0.81, "isotope": "139La", "quadrupole_coupling_size_MHz": 32.0, "highest_NQR_line_MHz": 6.38}, "Rh": {"Vzz_1e21_V_per_m2": 12.5, "asymmetry": 0.0}, "Pd": {"Vzz_1e21_V_per_m2": 1.94, "asymmetry": 0.0, "isotope": "105Pd", "quadrupole_coupling_size_MHz": 30.9, "highest_NQR_line_MHz": 9.28}, "In": {"Vzz_1e21_V_per_m2": 1.24, "asymmetry": 0.76, "Vzz_axis": "at right angles to c", "isotope": "115In", "quadrupole_coupling_size_MHz": 23.1, "highest_NQR_line_MHz": 3.67}}}, "structure": {"cell": {"a": 7.673, "c": 4.146}, "sites": [["La", "3f", 0.4176, 0, 0], ["Rh", "2d", "1/3", "2/3", 0.5], ["Pd", "1a", 0, 0, 0], ["In", "3g", 0.7532, 0, 0.5]], "relaxed_in": "r²SCAN", "starting_structure": "a calculated one from the Open Quantum Materials Database"}, "ground_state": {"method": "r²SCAN", "program": "our DFT code", "energy_above_hull_meV_per_atom": 6, "magnetic_order": "none"}, "notes_on_the_results": {"notes": ["At In, a coarser mesh of k-points changes the gradient by 21%.", "By Löwdin's projections, In's p orbital along the axis of Vzz holds 0.71 electrons, and the two across it 0.72 each on average. These counts move charge from anions to cations, so they compare only between sites with like neighbours, and to about 0.03 electron. In our tests an imbalance of under 0.2 electron followed the gradient poorly.", "At La, Rh and Pd, a coarser mesh of k-points may change the gradient by up to a quarter, or by 0.04 × 10²¹ V/m² where it is small.", "Where the asymmetry is near 1, Vzz's sign and axis say little."]}, "run_times": {"this_property": ["Our DFT code, r²SCAN single point with electric field gradients (9 atoms, 2,420 k-points): 21 s on 16 vCPUs (AMD EPYC).", "Our DFT code, r²SCAN single point with electric field gradients (9 atoms, 1,215 k-points): 51 s on 4 vCPUs (AMD EPYC).", "Our DFT code, r²SCAN single point (9 atoms, 588 k-points): 43 s on 4 vCPUs (AMD EPYC).", "Together these used 12 vCPU-minutes."]}}